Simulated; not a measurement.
{"formula": "ZrRu3C", "space_group": "Pm-3m", "property": "band gap", "method": {"name": "HSE06, without phonons or spin–orbit coupling", "program": "dft", "known_error": "In our tests HSE06 closed several narrow gaps, of up to 0.3 eV, and an optical one of 0.75 eV. A zero can also be false where the real crystal has a lower symmetry."}, "structure": {"cell": {"a": 4.072}, "sites": [["Zr", "1a", 0, 0, 0], ["Ru", "3c", 0, 0.5, 0.5], ["C", "1b", 0.5, 0.5, 0.5]], "relaxed_in": "r²SCAN", "starting_structure": "a calculated one from the Materials Project"}, "values": {"band_gap_eV": 0.0}, "ground_state": {"method": "r²SCAN", "program": "dft", "energy_above_hull_meV_per_atom": 30, "band_gap_eV": 0.0, "magnetic_order": "none"}, "run_times": {"this_property": ["HSE06 single point with band energies (5 atoms, 256 k-points, bands at 3 k-points): 29 s on 16 vCPUs (Intel Xeon)."]}}